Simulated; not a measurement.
{"formula": "Cs2CuCdBr5", "space_group": "Cmc2_1", "property": "relaxed structure and formation energy", "method": {"name": "r²SCAN+rVV10", "program": "dft"}, "notes": ["The hull is built from a list of measured and predicted phases of these elements, in the same method. Most of those were relaxed by a learned potential and then loosely by DFT, which in a few left the potential's cell as it was.", "In our tests the cohesive energies of 22 transition metals missed by 0.4 eV per atom on average, and a compound carries its elements' errors in proportion.", "A label such as Cs1 counts that element's sites, in the structure's order.", "The formation energy is relative to bcc Cs, fcc Cu, hcp Cd and solid Br₂.", "Our list of phases has no other structure of this formula, so none was compared.", "r²SCAN binds monovalent Cu in halides too weakly against divalent Cu and the metal, by 0.3 to 0.5 eV for each Cu atom in our tests against measurement. So it makes the real CuCl, CuBr and CuI unstable, and halides with less Cu too stable.", "r²SCAN+rVV10 puts Cu's and Ag's filled d levels too high, so such a compound's gap is typically 1 to 2 eV too narrow, and can close."], "structure": {"cell": {"a": 4.275, "b": 20.929, "c": 13.877}, "sites": [["Cs", "4a", 0, 0.1134, 0], ["Cs", "4a", 0, 0.1271, 0.393], ["Cu", "4a", 0, 0.4228, 0.2565], ["Cd", "4a", 0, 0.2131, 0.6786], ["Br", "4a", 0, 0.0811, 0.6646], ["Br", "4a", 0, 0.2823, 0.0462], ["Br", "4a", 0, 0.3047, 0.317], ["Br", "4a", 0, 0.3397, 0.6959], ["Br", "4a", 0, 0.4954, 0.3872]], "relaxed_in": "r²SCAN+rVV10", "before_relaxation": {"source": "a calculated one from the Alexandria database", "space_group": "Cmc2_1", "cell": {"a": 4.394, "b": 21.103, "c": 14.623}, "sites": [["Cs", "4a", 0, 0.1211, 0], ["Cs", "4a", 0, 0.1275, 0.3848], ["Cu", "4a", 0, 0.4295, 0.2686], ["Cd", "4a", 0, 0.2076, 0.6806], ["Br", "4a", 0, 0.0759, 0.6844], ["Br", "4a", 0, 0.293, 0.0524], ["Br", "4a", 0, 0.306, 0.315], ["Br", "4a", 0, 0.335, 0.6923], ["Br", "4a", 0, 0.4944, 0.4025]]}}, "values": {"formation_energy_eV_per_atom": -1.327, "energy_above_hull_meV_per_atom": 46, "cohesive_energy_eV_per_atom": 2.93, "band_gap_eV": 1.54, "gap_is_direct": true, "least_direct_gap_eV": 1.54, "density_g_per_cm3": 4.5, "volume_Å3_per_atom": 34.49, "magnetic_order": "none", "dimensions_of_bonding": 3, "is_polar": true, "nearest_neighbours_Å": {"Cu–Br": 2.37, "Cd–Br": 2.66, "Cs–Br": 3.49}, "neighbours": {"Cs1": "7 Br (2 at 3.49, 3 at 3.59 and 2 at 3.74 Å)", "Cs2": "8 Br at 3.49 to 3.89 Å", "Cu": "4 Br (1 at 2.37, 2 at 2.49 and 1 at 2.61 Å) [CuBr₄ tetrahedron, uneven bonds, angles 98 to 118°]", "Cd": "6 Br at 2.66 to 2.90 Å [CdBr₆ octahedron, angles 83 to 99°]", "Br1": "2 Cu at 2.49 Å (118° apart), 1 Cd at 2.77 Å and 1 Cs at 3.89 Å", "Br2": "2 Cd at 2.82 Å (99° apart) and 3 Cs (2 at 3.56 and 1 at 3.59 Å)", "Br3": "1 Cu at 2.61 Å, 2 Cd at 2.90 Å and 3 Cs (2 at 3.74 and 1 at 3.86 Å)", "Br4": "1 Cd at 2.66 Å and 4 Cs (2 at 3.54 and 2 at 3.59 Å)", "Br5": "1 Cu at 2.37 Å and 4 Cs at 3.49 Å"}, "shortest_distances_of_other_pairs_Å": {"Cu–Cd": 3.72}, "lowest_mixture_of_other_formulas": [{"formula": "CsCdBr3", "space_group": "P6_3/mmc", "share_of_atoms": 0.556, "formation_energy_eV_per_atom": -1.498, "structure_is_from": "the Materials Project"}, {"formula": "Cs3Cu2Br5", "space_group": "Pnma", "share_of_atoms": 0.318, "formation_energy_eV_per_atom": -1.389, "structure_is_from": "the Materials Project"}, {"formula": "CsCu2Br4", "space_group": "I4/m", "share_of_atoms": 0.111, "formation_energy_eV_per_atom": -0.904, "structure_is_from": "Alexandria"}, {"formula": "Cu", "share_of_atoms": 0.016}], "energy_above_that_mixture_meV_per_atom": 46}, "notes_on_the_results": {"notes": ["DFT reaches this structure both by itself and after a learned potential has taken the relaxation's first steps. No distortion of lower symmetry was looked for, except any that an order of spins or orbitals brings, so the crystal may be unstable against one.", "Through its 4 Br, Cu shares edges with 2 Cd, and corners with 2 Cu (Cu–Br–Cu 118°). Through its 6 Br, Cd shares edges with 2 Cu and 2 Cd. That count leaves out Cs.", "No moments survive from a start with parallel spins.", "The band gap is direct, at Γ. The valence bands are as high at the zone-boundary point k = (0, 1, 0), to within 0.01 eV. Here k is in the reciprocal axes of the conventional cell."], "on_the_method": {"known_error": "On compounds with a large volume per atom in our tests, it missed measured formation enthalpies by 0.06 eV per atom and volumes by 1.7% on average. Its competing phases and elements may have used any of our builds. Put on one zero, their energies agreed within 0.13 meV per atom in nine of ten, but about one magnetic run in fifty ended in another state."}}, "run_times": {"relaxation_and_ground_state": ["The learned potential PET-MAD, first guess at the structure, which DFT may not use (18 atoms): 21 s on 4 vCPUs (Intel Xeon).", "r²SCAN+rVV10 single point, 2 runs (18 atoms, 20 k-points, spin-polarised): 46 to 52 s each on 4 vCPUs (Intel Xeon).", "r²SCAN+rVV10 single point (18 atoms, 81 k-points): 9 s on 16 vCPUs (AMD EPYC).", "r²SCAN+rVV10 relaxation, 2 runs (18 atoms): 12 s (10 k-points, 5 steps) and 43 s (20 k-points, 7 steps) on 16 vCPUs (Intel Xeon).", "r²SCAN+rVV10 single point with band energies, 2 runs (18 atoms, 20 k-points): 7 s (bands at 27 k-points) and 13 s (bands at 9 k-points) on 16 vCPUs.", "Together these used 30 vCPU-minutes."]}}